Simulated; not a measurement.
{"formula": "CuZnAl2", "space_group": "R-3m", "property": "optical response and colour of a metal", "method": {"name": "r²SCAN", "program": "dft", "known_error": "In our tests on 21 metals, its reflectance near 633 nm missed the measured one by 4 percentage points in the median, but by 19 to 28 in copper, TiN and AuAl₂, and in an earlier test by 38 in VN."}, "notes": ["The spectrum is that of independent particles, without local fields or spin–orbit coupling. The free electrons' damping isn't calculated, but taken as 0.1 eV. The transitions between bands are smeared by 0.1 eV, and their lifetimes, which would smooth peaks and dips, are left out.", "A reflectance is a flat surface's at normal incidence, and the colour is that of its mirror reflection in daylight. They and ε are means over polarisations. The film is free-standing and has that mean ε, and the sunlight is AM1.5G. The sphere is far smaller than the wavelength, and a value for a range is a mean over photon energy. The dip is the lowest clear local minimum from 390 to 750 nm, and its place is only rough.", "r²SCAN puts the filled d bands of Cu too high, so any transitions from them begin too low, in a true metal by some tenths of an eV.", "The lowest plasmon is taken as the first energy at which ε₁ rises through zero with an ε₂ under 2, or under 5 if that zero is sharp. The strongest peak of energy loss can lie far higher. Over 8 eV ε₁ often grazes zero, so the plasmon can be many eV wide, and another zero could have counted. Its energy hasn't been tested against measurement."], "values": {"unscreened_plasma_energy_of_free_electrons_eV": 7.91, "least_unscreened_plasma_energy_over_polarisations_eV": 5.98, "polarisation_of_plasmon_and_onset": "across c", "lowest_plasmon_eV": 15.43, "interband_onset_eV": null, "reflectance_percent": {"450 nm": 73, "550 nm": 75, "633 nm": 79, "650 nm": 80}, "permittivity_at_633_nm": {"ε1": -21, "ε2": 25}, "dip_in_reflectance": {"wavelength_nm": 470, "reflectance_percent": 72}, "interband_ε2": {"0.5 eV": 170, "0.75 eV": 80, "1 eV": 52, "1.25 eV": 34, "1.5 eV": 29, "2 eV": 24, "3 eV": 16, "5 eV": 4.1}, "plasmonic_quality_−ε1/ε2_at_633_nm": 0.85, "colour_CIELAB": {"L*": 90, "a*": 2, "b*": 2, "C*": 3}, "sunlight_absorbed_by_an_opaque_piece_percent": 20, "daylight_through_a_10_nm_film_percent": 14, "width_of_hyperbolic_range_eV": 0.0, "absorption_of_a_small_sphere_in_water_um2_per_um3": {"400 to 700 nm": 8.1, "700 to 1350 nm": 1.9}, "mean_interband_ε2_from_800_to_2500_nm": 62}, "structure": {"cell": {"a": 2.832, "c": 24.777}, "sites": [["Cu", "3a", 0, 0, 0], ["Zn", "3b", 0, 0, 0.5], ["Al", "6c", 0, 0, 0.2541]], "relaxed_in": "r²SCAN", "starting_structure": "a calculated one from the Alexandria database"}, "ground_state": {"method": "r²SCAN", "program": "dft", "energy_above_hull_meV_per_atom": 107, "magnetic_order": "none"}, "notes_on_the_results": {"notes": ["The free electrons' plasma energy is 7.91 eV (8.7 across c and 6.0 along c). The plasmon is given for light polarised across c, where the crystal conducts best. With the transitions between bands, the lowest plasmon lies at 15.43 eV, where that polarisation's ε₁ rises through zero and ε₂, with the free electrons' part, is 0.50.", "For light polarised across c, the ε₂ of the transitions between bands is already over 1 at 0.3 eV, the lowest energy that is looked at, so no onset is given. A clear window, in which it stays under 1 just above the plasmon, is looked for only where the plasmon lies under 5 eV.", "At 633 nm, by axis, ε is −29 + 15i across c and −6.8 + 45i along c. Depending on the polarisation, it reflects 85% across c and 68% along c, a contrast of 17 points.", "The absorption of a small sphere of it in water has no strong, clear peak between 0.5 and 5 eV, but rises to 62 μm² per μm³ by 5 eV. The sphere's plasmon needs ε₁ near −3.5 and a small ε₂.", "From 1.29 eV to 1.76 eV, ε₁ is negative for one polarisation and positive for another. But to count as hyperbolic it has to be larger in size than ε₂ in both, and no such range is 0.05 eV wide. Within that stretch it comes nearest at 1.48 eV, where ε is −56 + 27i across c and 11 + 38i along c."]}, "run_times": {"this_property": ["r²SCAN single point with independent-particle optics (4 atoms, 1,024 k-points, 40 bands, k·p interpolation between the k-points): 23 s on 4 vCPUs (AMD EPYC)."]}}